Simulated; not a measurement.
{"material": "amorphous In₄₃Sn₂₉Al₂₈ oxide", "family": "amorphous oxide semiconductors", "design": {"base": "In", "second": "Al", "second_percent": 28, "third": "Sn", "third_percent": 29, "fourth": null, "fourth_percent": 0}, "nominal_atomic_percent": {"Al": 10.59, "In": 16.26, "O": 62.19, "Sn": 10.96}, "method": "One cell of this glass, which learned potentials quenched from the melt and DFT then relaxed. One cell's values scatter about the glass's. Springs kept the hot anions from pairing. So fast a quench leaves more disorder than a real glass has, and the composition may really crystallise or unmix. VASP then calculated the cells in r²SCAN+rVV10 at one k-point, without spin. A cell counts as relaxed if no force is over 0.15 eV/Å. A learned potential proposes how the ions follow a strain or a field, and directions in which it slides are pinned. That can leave one cell's modulus a fifth too high. The moduli are Voigt's averages, an upper bound. Neighbours are counted within 1.32 times the cation's usual distance to its three nearest anions, and their means are over the cations. The mean bond length averages each kind of bond's median. The formation energy is from the elements' crystals and molecules, whose runs had their own cutoff and k-meshes, with no correction. The electrons' responses are plain r²SCAN's. ε∞ is from our DFT code, by perturbation theory on a 3×3×3 mesh, with the cells as VASP had relaxed them. The ions' part of κ is VASP's, with Born charges from a finite field at one k-point. The spectrum is VASP's, of independent electrons on a 3×3×3 mesh, with the empty bands raised by HSE06's shift. Tauc's line is fitted where α is 30,000 to 200,000 per cm, and no gap is given where it ends well below the cells' lowest transitions. The index is at 633 nm, from our DFT code's ε∞, with that spectrum's dispersion.", "check_against_measurements": {"summary": "Against measurements on dense films and bulk glasses of oxides and oxynitrides, this method's mean error, and its root-mean-square error in a change, were: density 1% low and 5% (45 cases); Young's modulus 18% low and 21% (29 cases); index 1% high and 3% (34 cases); dielectric constant κ 3% low and 37% (76 cases); Tauc gap 13% low and 23% (31 cases, and 1 with no value). Over amorphous materials of all sorts, they were 1% high and 2% for 50 bond lengths, and 1% high and 13% for 53 coordination numbers. No formation energy or thermal conductivity was compared. Those cases had ε∞ from VASP's finite field at one k-point, so the index and κ with our DFT code's ε∞ haven't been compared with measurements.", "properties": {"density": {"bar": "met", "least_change_taken_as_resolved": "12%"}, "Young's modulus": {"bar": "missed, with an error in a change of 21% (23% among films), against a bar of 11% and 64% for predicting no change", "least_change_taken_as_resolved": "26%"}, "refractive index": {"bar": "missed, with an error in a change of 4.1% among films, against a bar of 3.5% and 19% for predicting no change", "least_change_taken_as_resolved": "7%"}, "dielectric constant κ": {"bar": "missed, with an error in a change of 37% (45% among films), against a bar of 15% and 90% for predicting no change", "least_change_taken_as_resolved": "57%"}, "mean bond length": {"bar": "missed, with an error in a change of 2.7% among films, against a bar of 2% and 22% for predicting no change", "least_change_taken_as_resolved": "4%"}, "mean coordination number": {"bar": "missed, with an error in a change of 13% (15% among films), against a bar of 10% and 69% for predicting no change", "least_change_taken_as_resolved": "17%"}}}, "atoms_in_the_cell": {"Al": 10, "In": 16, "O": 61, "Sn": 11}, "density_g_per_cm3": 5.921, "youngs_modulus_gpa": 125.538, "mean_coordination": 5.351, "mean_bond_length_angstrom": 2.053, "formation_energy_ev_per_atom": -2.125, "static_dielectric_constant": 13.067, "refractive_index": 2.032, "tauc_gap_ev": 2.526, "bulk_modulus_gpa": 109.278, "shear_modulus_gpa": 47.969, "electronic_dielectric_constant": 3.953, "hse06_gap_between_levels_at_gamma_ev": 2.379, "failures": [], "structure_from_the_learned_potential": {"cubic_cell_side_angstrom": 10.741, "positions_angstrom": {"Al": [[1.627, 9.334, 6.201], [1.96, 5.948, 6.212], [7.456, 7.088, 6.642], [6.545, 1.872, 0.612], [3.272, 4.955, 2.923], [6.805, 3.547, 8.855], [2.511, 0.822, 4.506], [3.58, 4.735, 7.871], [9.468, 9.804, 7.455], [4.875, 5.438, 5.526]], "In": [[9.559, 8.481, 4.552], [6.823, 8.548, 2.195], [7.782, 5.55, 4.054], [0.936, 1.966, 6.896], [6.322, 9.911, 5.623], [8.272, 2.002, 6.224], [3.988, 10.718, 1.348], [0.174, 6.518, 1.886], [5.707, 4.946, 0.977], [1.332, 8.446, 9.802], [3.698, 7.489, 0.81], [0.841, 9.693, 2.369], [9.323, 3.712, 1.484], [4.51, 2.193, 6.585], [3.537, 8.156, 4.108], [3.796, 2.499, 9.569]], "O": [[10.617, 2.453, 2.645], [4.585, 8.907, 5.725], [2.155, 9.708, 4.314], [9.915, 10.39, 3.588], [3.117, 4.449, 9.653], [9.761, 0.767, 6.99], [3.785, 5.586, 1.377], [8.111, 2.078, 1.406], [8.144, 10.173, 8.846], [6.694, 4.296, 2.712], [2.299, 9.008, 7.993], [7.046, 1.891, 9.603], [1.627, 2.384, 4.855], [4.092, 6.139, 3.987], [4.337, 1.197, 4.721], [2.374, 7.618, 5.877], [7.495, 1.919, 4.2], [2.788, 1.302, 0.14], [2.031, 5.891, 7.966], [6.366, 6.478, 5.363], [4.253, 7.626, 9.541], [0.51, 5.259, 5.626], [8.775, 6.097, 6.009], [10.633, 9.005, 6.273], [0.496, 3.545, 0.279], [10.113, 5.888, 8.699], [9.859, 3.169, 5.615], [3.248, 4.771, 5.983], [7.269, 4.689, 10.157], [5.325, 3.072, 0.231], [0.518, 7.83, 3.4], [5.683, 1.152, 2.027], [5.201, 3.703, 8.136], [2.808, 2.865, 7.623], [8.073, 8.791, 6.333], [9.6, 4.853, 3.272], [4.624, 8.856, 2.387], [8.25, 7.429, 3.237], [4.673, 6.208, 7.269], [2.232, 0.738, 2.608], [7.119, 9.95, 3.768], [6.572, 0.902, 6.747], [5.784, 9.073, 7.932], [5.6, 3.729, 5.326], [1.519, 5.021, 2.916], [9.41, 5.632, 0.767], [8.103, 8.045, 10.509], [7.238, 6.829, 8.386], [5.975, 7.113, 0.792], [5.679, 10.053, 10.515], [2.051, 0.335, 6.271], [3.881, 3.358, 2.906], [8.042, 3.67, 7.585], [0.25, 3.533, 8.173], [1.435, 6.523, 0.016], [10.426, 9.345, 8.941], [10.678, 0.364, 0.754], [4.487, 0.936, 8.361], [2.486, 9.182, 0.775], [10.584, 8.494, 0.804], [7.978, 10.152, 1.297]], "Sn": [[9.791, 4.688, 7.008], [6.201, 8.156, 9.724], [1.191, 1.864, 1.199], [9.322, 9.782, 10.582], [8.547, 6.212, 9.838], [8.341, 0.628, 2.886], [1.154, 4.868, 9.54], [3.97, 8.053, 7.51], [5.547, 2.608, 3.606], [6.283, 0.231, 8.715], [0.421, 3.805, 4.135]]}}, "structure_relaxed_by_dft": {"cubic_cell_side_angstrom": 10.716, "positions_angstrom": {"Al": [[1.627, 9.318, 6.191], [1.972, 5.929, 6.199], [7.43, 7.113, 6.62], [6.523, 1.845, 0.606], [3.26, 4.918, 2.928], [6.794, 3.548, 8.835], [2.51, 0.814, 4.5], [3.585, 4.725, 7.868], [9.439, 9.791, 7.43], [4.879, 5.417, 5.52]], "In": [[9.542, 8.438, 4.553], [6.81, 8.529, 2.18], [7.769, 5.537, 4.042], [0.935, 1.962, 6.898], [6.273, 9.947, 5.561], [8.243, 2.02, 6.21], [3.98, 10.679, 1.339], [0.157, 6.499, 1.896], [5.699, 4.927, 0.97], [1.329, 8.424, 9.767], [3.656, 7.439, 0.808], [0.851, 9.658, 2.366], [9.29, 3.702, 1.462], [4.482, 2.189, 6.572], [3.521, 8.125, 4.09], [3.775, 2.488, 9.563]], "O": [[10.564, 2.427, 2.648], [4.588, 8.867, 5.702], [2.152, 9.687, 4.315], [9.913, 10.352, 3.59], [3.119, 4.448, 9.647], [9.74, 0.782, 6.967], [3.78, 5.544, 1.388], [8.083, 2.074, 1.396], [8.129, 10.162, 8.817], [6.681, 4.275, 2.707], [2.295, 8.997, 7.973], [7.025, 1.889, 9.573], [1.61, 2.373, 4.855], [4.076, 6.106, 3.989], [4.349, 1.161, 4.716], [2.376, 7.599, 5.868], [7.476, 1.893, 4.189], [2.764, 1.281, 0.136], [2.036, 5.886, 7.953], [6.358, 6.463, 5.345], [4.228, 7.599, 9.523], [0.522, 5.246, 5.612], [8.779, 6.146, 5.985], [10.611, 8.985, 6.264], [0.501, 3.525, 0.272], [10.104, 5.915, 8.675], [9.791, 3.207, 5.582], [3.257, 4.744, 5.983], [7.256, 4.682, 10.142], [5.302, 3.05, 0.241], [0.548, 7.796, 3.408], [5.664, 1.136, 2.025], [5.192, 3.7, 8.119], [2.789, 2.863, 7.625], [8.038, 8.812, 6.314], [9.578, 4.855, 3.242], [4.613, 8.821, 2.384], [8.247, 7.406, 3.207], [4.671, 6.193, 7.255], [2.232, 0.738, 2.612], [7.125, 9.927, 3.739], [6.546, 0.927, 6.729], [5.764, 9.054, 7.922], [5.605, 3.709, 5.315], [1.511, 4.987, 2.902], [9.423, 5.609, 0.727], [8.078, 8.037, 10.485], [7.218, 6.823, 8.359], [5.959, 7.081, 0.789], [5.659, 10.038, 10.502], [2.067, 0.34, 6.268], [3.857, 3.314, 2.921], [8.029, 3.696, 7.571], [0.241, 3.545, 8.152], [1.453, 6.518, 0.029], [10.4, 9.318, 8.91], [10.644, 0.371, 0.749], [4.469, 0.926, 8.35], [2.47, 9.158, 0.775], [10.546, 8.466, 0.806], [7.961, 10.139, 1.286]], "Sn": [[9.77, 4.716, 6.989], [6.172, 8.139, 9.71], [1.187, 1.858, 1.212], [9.304, 9.765, 10.552], [8.525, 6.21, 9.808], [8.36, 0.631, 2.87], [1.155, 4.867, 9.528], [3.961, 8.033, 7.496], [5.547, 2.588, 3.593], [6.268, 0.228, 8.684], [0.402, 3.791, 4.124]]}}, "run_times": ["r²SCAN response to a field in our DFT code, 4 runs (98 to 103 atoms): 26 to 32 s each on one H100."]}